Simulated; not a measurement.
{"formula": "Rh4Ir3Zn", "space_group": "C2/m", "property": "plasma frequency and Fermi velocity", "method": {"name": "r²SCAN", "program": "The DFT code and BoltzTraP2 26.3.1", "known_error": "In our tests on 28 metals, its plasma frequencies missed the measured ones by 13% in the median and were mostly too high, most of all in the magnets Fe and FeSn, at 1.7 and 2.6 times the measured."}, "notes": ["BoltzTraP2 interpolated the bands from 4437 irreducible k-points. The sums over the Fermi surface are at 300 K, without spin–orbit coupling. The plasma frequency is Drude's, unscreened. All electrons are taken to have one mean free path λ, which isn't calculated. Correlations that make electrons heavier are left out."], "values": {"plasma_frequency_eV": 3.96, "rms_fermi_velocity_1e5_m_per_s": 3.38, "resistivity_times_mean_free_path_1e-16_ohm_m2": 11.5, "lowest_plasma_frequency_eV": 3.75, "highest_plasma_frequency_eV": 4.06, "resistivity_times_mean_free_path_along_best_axis_1e-16_ohm_m2": 10.6, "resistivity_times_mean_free_path_along_worst_axis_1e-16_ohm_m2": 13.1}, "structure": {"cell": {"a": 8.501, "b": 3.816, "c": 7.671, "beta": 117.1}, "sites": [["Rh", "4i", 0.2438, 0, 0.869], ["Rh", "4i", 0.2537, 0, 0.3785], ["Ir", "2a", 0, 0, 0], ["Ir", "4i", 0.4976, 0, 0.7569], ["Zn", "2c", 0, 0, 0.5]], "relaxed_in": "r²SCAN", "starting_structure": "a calculated one from the Alexandria database"}, "ground_state": {"method": "r²SCAN", "program": "dft", "energy_above_hull_meV_per_atom": 26, "magnetic_order": "none"}, "notes_on_the_results": {"notes": ["The plasma frequency is 3.75 eV along [101] and 4.06 across that direction, with a root mean square of 3.96. On their own k-mesh, these sums have 0.73 states per eV and atom at the Fermi level.", "The resistivity times λ is 10.6 × 10⁻¹⁶ Ω m² along b, 11.0 at 11° from [10−1] and 13.1 at 4° from [101], with a harmonic mean of 11.5."]}, "run_times": {"this_property": ["r²SCAN single point with band energies, 11 runs (8 atoms, 400 k-points): from 10 s (bands at 202 k-points) to 18 s (bands at 1,109 k-points) on 16 vCPUs (AMD EPYC), summing to 2.5 min.", "BoltzTraP2, band interpolation and Boltzmann transport, 3 runs (8 atoms, 7 bands): from 4 s (202 irreducible k-points) to 13 s (1,440 irreducible k-points) on 4 vCPUs (AMD EPYC), summing to 22 s.", "BoltzTraP2, band interpolation and Boltzmann transport (8 atoms, 7 bands, 4,437 irreducible k-points): 82 s on 32 vCPUs (AMD EPYC).", "Together these used 86 vCPU-minutes."]}}